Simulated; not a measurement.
{"formula": "ZnS", "space_group": "P6_3mc", "property": "large polarons", "method": {"name": "r²SCAN, by Fröhlich's model and Feynman's solution of it, from the band masses, the Born charges and the vibrations at Γ", "program": "dft", "known_error": "In our tests on six simple semiconductors and halides, the electrons' coupling lay within 20% of the value that follows from measurements in five (listed by Devreese, arXiv:cond-mat/0004497) and was half of it in CuCl (whose measured phonon we took from memory), and holes, edges of d or f bands and compounds of Pb, Bi or Po weren't tested."}, "notes": ["Masses are in electron masses, at the polar phonons' energy from each band edge, and α is the Fröhlich coupling. The model leaves out short-range forces, which can trap a carrier whatever its α.", "The remaining notes are on the crystal's structure and ground state.", "The gap in r²SCAN is typically 20 to 30% too narrow, by our tests."], "values": {"electron_frohlich_coupling": 0.525, "electron_polaron_binding_meV": 22, "electron_polaron_mass_m_e": 0.22, "hole_frohlich_coupling": 1.2, "hole_polaron_binding_meV": 52, "hole_polaron_mass_m_e": 1.7, "mean_longitudinal_polar_phonon_meV": 42}, "structure": {"cell": {"a": 3.81, "c": 43.577}, "sites": [["Zn", "2a", 0, 0, 0], ["Zn", "2a", 0, 0, 0.2142], ["Zn", "2b", "1/3", "2/3", 0.0714], ["Zn", "2b", "1/3", "2/3", 0.2856], ["Zn", "2b", "1/3", "2/3", 0.4286], ["Zn", "2b", "1/3", "2/3", 0.6428], ["Zn", "2b", "1/3", "2/3", 0.8571], ["S", "2a", 0, 0, 0.0535], ["S", "2a", 0, 0, 0.2677], ["S", "2b", "1/3", "2/3", 0.1249], ["S", "2b", "1/3", "2/3", 0.3391], ["S", "2b", "1/3", "2/3", 0.4821], ["S", "2b", "1/3", "2/3", 0.6963], ["S", "2b", "1/3", "2/3", 0.9107]], "relaxed_in": "r²SCAN", "starting_structure": "a calculated one from the Materials Project"}, "ground_state": {"method": "r²SCAN", "program": "dft", "energy_above_hull_meV_per_atom": 0, "magnetic_order": "none"}, "notes_on_the_results": {"notes": ["ε∞ is 5.43 and ε₀ is 8.51, and 1/ε∞ − 1/ε₀, as a mean over directions, is 0.0668. The longitudinal polar modes that screen most lie at about 42 meV.", "Electrons, at Γ: the conductivity mass is 0.20, and α uses ⟨√m⟩² = 0.19. Summed over the polar modes, α is 0.52, and with a mean phonon of 42 meV the length √(ħ/2mω) is 21.6 Å. The polaron is bound by 22.4 meV, and its mass is 0.22.", "Holes, at Γ: the conductivity mass is 1.4, and α uses ⟨√m⟩² = 1.0, over 3 bands. Summed over the polar modes, α is 1.20, and with a mean phonon of 42 meV the length √(ħ/2mω) is 9.4 Å. The polaron is bound by 51.8 meV, and its mass is 1.7. By direction and band, the masses run from about 0.27 to 2.0 or more, so one mass stands for them only roughly. The band is no ellipsoid, and by a rough estimate its warping could change the polaron's mass by a tenth to a fifth.", "Each band within 0.12 eV of an edge is calculated out to 0.4 Å⁻¹ from it, and interpolated smoothly between the calculated directions. The conductivity mass is from the carriers' mean squared speed in those bands, by Boltzmann's weights. Their kT is set to two fifths of the phonons' energy, so that a parabolic band's current would be carried at that energy.", "For the coupling and the range of masses, a band is taken as a parabola in each direction, which understates α and the polaron's mass where it flattens further out. Where it doesn't reach the phonons' energy, the parabola is fitted where it comes nearest to that, and is rough. In the coupling, a split-off band counts by its Boltzmann factor at 300 K, or is left out if it's over 0.04 eV away and flat in some direction. A polaron's mass is the conductivity mass times the factor that Feynman's whole solution gives for the ellipsoid that best fits its band."]}, "run_times": {"this_property": ["r²SCAN DFPT Γ-point phonons, permittivity and Born charges with their ground state (28 atoms, 49 k-points, further k-points of its own for the field's response): 4.1 min on 16 vCPUs (AMD EPYC).", "r²SCAN single point with band energies (28 atoms, 36 k-points, bands at 42 k-points): 31 s on 16 vCPUs (Intel Xeon).", "Together these used 74 vCPU-minutes."]}}